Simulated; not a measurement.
{"formula": "SrAuO2", "space_group": "C2/m", "property": "dielectric response", "method": {"name": "r²SCAN perturbation theory, at 0 K", "program": "dft", "known_error": "In our tests against measurements, in r²SCAN, electronic permittivities over 5, in transition metals' compounds, were typically 16% too high (12 crystals), and static ones under 20 in those compounds were 13% off (10, mostly measured at room temperature)."}, "notes": ["The indices and the reflectance, at normal incidence, hold well below the gap and above the vibrations, and the polarisability is by Clausius and Mossotti's relation. A single permittivity is a mean over directions, and the single index and the reflectance follow from the mean electronic permittivity. The principal indices are listed lowest first, and the birefringence is their spread.", "Tensors have x along a and y in the plane of a and b, and a Born tensor is that of the atom at its site's listed position, with a row for each direction of the field. An element's sites are numbered in the structure's order.", "The listed frequencies are harmonic, at Γ and transverse, with each degenerate set given once. Stability away from Γ wasn't calculated.", "The values leave out spin–orbit coupling.", "The remaining notes are on the crystal's structure and ground state.", "In our tests on compounds of Rh, Ir, Pd, Pt or Au with oxygen or a halogen, the gap in r²SCAN was typically 30 to 50% narrower than HSE06's, which may itself be too wide."], "caution": "Some of these results are doubtful; see the notes after them.", "values": {"static_permittivity": 13.8, "electronic_permittivity": 5.79, "ionic_permittivity": 8.05, "refractive_index": 2.41, "principal_refractive_indices": [2.079, 2.548, 2.562], "birefringence": 0.484, "reflectance_below_the_gap": 0.171, "electronic_polarisability_Å3_per_formula_unit": 9.29, "static_permittivity_tensor": [[13.4, 0, 1.2], [0, 15.6, 0], [1.2, 0, 12.5]], "electronic_permittivity_tensor": [[6.47, 0, 0.46], [0, 6.49, 0], [0.46, 0, 4.42]], "born_charges_e": [{"site": "Sr", "mean": 2.75, "tensor": [[2.47, 0.2, 0.01], [0.5, 2.99, 0.13], [0.01, 0.28, 2.77]]}, {"site": "Au1", "mean": 2.07, "tensor": [[2.74, 0, 1.46], [0, 2.9, 0], [0.97, 0, 0.58]]}, {"site": "Au2", "mean": 0.4, "tensor": [[1.58, 0, -1.47], [0, -0.3, 0], [-0.77, 0, -0.07]]}, {"site": "O1", "mean": -2.16, "tensor": [[-1.55, 0, 0.04], [0, -3.29, 0], [0.03, 0, -1.64]]}, {"site": "O2", "mean": -1.82, "tensor": [[-3.08, 0, -0.05], [0, -1.0, 0], [-0.14, 0, -1.39]]}], "infrared_active_frequencies_cm-1": [61, 89, 90, 94, 101, 115, 125, 177, 191, 299, 339, 341, 471, 502, 575], "permittivity_that_each_adds": [1.29, 0.36, 0.65, 0.61, 0.06, 0.75, 1.48, 0.11, 0.33, 0.61, 0.14, 0.35, 0.15, 0.67, 0.49], "other_optical_frequencies_cm-1": [251, 277, 366, 406, 514, 588], "highest_polar_longitudinal_frequency_cm-1": 643}, "structure": {"cell": {"a": 7.088, "b": 9.851, "c": 3.624, "beta": 89.94}, "sites": [["Sr", "4e", 0.25, 0.25, 0], ["Au", "2c", 0, 0, 0.5], ["Au", "2d", 0, 0.5, 0.5], ["O", "4h", 0, 0.2058, 0.5], ["O", "4i", 0.2508, 0, 0.7725]], "relaxed_in": "r²SCAN", "starting_structure": "a calculated one from the Materials Project"}, "ground_state": {"method": "r²SCAN", "program": "dft", "energy_above_hull_meV_per_atom": 49, "magnetic_order": "none"}, "notes_on_the_results": {"notes": ["The k-mesh may be coarse for the vibrations. It wasn't refined further, since a small error in their forces would change the static permittivity by under 4%.", "Of the 8.05 that the ions add to the mean permittivity, 1.48 comes from the vibration at 125 cm⁻¹ (kinetic energy 66% Sr and 29% Au), 1.29 from that at 61 cm⁻¹ (51% Sr and 44% Au) and 0.75 from that at 115 cm⁻¹ (53% Au and 46% Sr). The polar vibrations' mean frequency, weighted by what each adds and taken over inverse squares, is 105 cm⁻¹.", "The lowest optical vibration's kinetic energy is 51% Sr and 44% Au, and the highest one's 100% O.", "The structure's symmetry forbids piezoelectricity."]}, "run_times": {"this_property": ["r²SCAN DFPT Γ-point phonons, permittivity and Born charges with their ground state (8 atoms, 120 k-points, 360-point k-mesh for the density and further k-points of its own for the field's response): 3.0 min on 4 vCPUs (Intel Xeon 6975P-C)."]}}